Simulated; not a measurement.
{"formula": "Mg3Bi2", "space_group": "P-3m1", "property": "relaxed structure and ground state", "method": {"name": "revPBE", "program": "dft", "in_general": "The crystal is relaxed with density functional theory in a plane-wave PAW code, using revPBE, a GGA functional, with spin. DFT starts from a learned potential's guess (PET-MAD or PET-OMat) where that lies near the starting structure, and from the starting structure too where the guess goes far. A few collinear magnetic orders are tried wherever a moment survives, and the relaxation keeps the starting symmetry unless such an order lowers it. All this is at 0 K, for perfectly ordered crystals, without zero-point energy, spin–orbit coupling, a Hubbard U or long-range dispersion forces."}, "structure": {"cell": {"a": 4.752, "c": 7.497}, "sites": [["Mg", "1a", 0, 0, 0], ["Mg", "2d", "1/3", "2/3", 0.3722], ["Bi", "2d", "1/3", "2/3", 0.7793]], "relaxed_in": "revPBE", "starting_structure": "a calculated one from the Materials Project", "before_relaxation": {"space_group": "P-3m1", "cell": {"a": 4.676, "c": 7.407}, "sites": [["Mg", "1a", 0, 0, 0], ["Mg", "2d", "1/3", "2/3", 0.37], ["Bi", "2d", "1/3", "2/3", 0.777]]}}, "values": {"volume_Å3_per_atom": 29.32, "density_g_per_cm3": 5.56, "formation_energy_eV_per_atom": -0.22, "band_gap_eV": 0.0, "magnetic_order": "none"}, "notes_on_the_results": {"notes": ["Relaxed Mg₃Bi₂: space group P-3m1, 5 atoms in the primitive cell, 29.32 Å³ per atom, 5.56 g/cm³", "Neighbours: Mg1 has 6 Bi at 3.20 Å [octahedron, angles 84 to 96°]. Mg2 has 4 Bi (3 at 2.97 and 1 at 3.05 Å) and 3 Mg at 3.35 Å. Bi has 7 Mg (3 at 2.97, 1 at 3.05 and 3 at 3.20 Å).", "Formation energy: −0.220 eV per atom, from hcp Mg (space group P6_3/mmc) and rhombohedral Bi (space group R-3m).", "Magnetism: no moments survive from a start with parallel spins.", "Band gap (revPBE): none, as the valence and conduction bands overlap, by at least 0.12 eV. The density of states at the Fermi level, averaged over about 0.1 eV, is 0.05 per eV per atom."]}, "run_times": {"this_calculation": ["revPBE single point, 4 runs (5 atoms): from 3 s (288 k-points, light settings) to 5 s (756 k-points) on 4 vCPUs (AMD EPYC), summing to 16 s.", "revPBE relaxation (5 atoms, 320 k-points, 6 steps): 7 s on 4 vCPUs (AMD EPYC).", "revPBE single point with band energies, 3 runs (5 atoms, 384 k-points): from 4 s (bands at 19 k-points) to 7 s (bands at 191 k-points) on 4 vCPUs (AMD EPYC), summing to 15 s.", "revPBE single point with band energies (5 atoms, 384 k-points, bands at 642 k-points): 10 s on 16 vCPUs (Intel Xeon).", "Together these used 5.2 vCPU-minutes."]}}